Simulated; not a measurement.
{"formula": "Ba4AgAsI2", "space_group": "P2/m", "property": "relaxed structure and formation energy", "method": {"name": "r²SCAN+rVV10", "program": "dft"}, "notes": ["A learned potential took the relaxation's first steps, and DFT finished it. No distortion of lower symmetry was looked for, except any that an order of spins or orbitals brings, so the crystal may be unstable against one.", "The values with spin–orbit coupling rest on a further run, with no atom moved and the spins started along c. All the others leave it out.", "The hull is built from a list of measured and predicted phases of these elements, in the same method. Most of those were relaxed by a learned potential and then loosely by DFT, which in a few left the potential's cell as it was.", "In our tests the cohesive energies of 22 transition metals missed by 0.4 eV per atom on average, and a compound carries its elements' errors in proportion.", "The states at the Fermi level are averaged over about 0.1 eV.", "A label such as Ba1 counts that element's sites, in the structure's order.", "The formation energy is relative to bcc Ba, fcc Ag, grey As and solid I₂.", "Our list of phases has no other structure of this formula, so none was compared.", "r²SCAN+rVV10 can give a metal moments that are too large, or that the real one lacks, and can choose the wrong order."], "caution": "Some of these results are doubtful; see the notes after them.", "structure": {"cell": {"a": 8.275, "b": 4.772, "c": 8.735, "beta": 106.63}, "sites": [["Ba", "2m", 0.2645, 0, 0.7948], ["Ba", "2n", 0.2542, 0.5, 0.2263], ["Ag", "1a", 0, 0, 0], ["As", "1e", 0.5, 0.5, 0], ["I", "1f", 0, 0.5, 0.5], ["I", "1g", 0.5, 0, 0.5]], "relaxed_in": "r²SCAN+rVV10", "before_relaxation": {"source": "a calculated one from the Alexandria database", "space_group": "P2/m", "cell": {"a": 8.503, "b": 4.83, "c": 8.877, "beta": 107.14}, "sites": [["Ba", "2m", 0.273, 0, 0.7939], ["Ba", "2n", 0.25, 0.5, 0.2178], ["Ag", "1a", 0, 0, 0], ["As", "1e", 0.5, 0.5, 0], ["I", "1f", 0, 0.5, 0.5], ["I", "1g", 0.5, 0, 0.5]]}}, "values": {"formation_energy_eV_per_atom": -1.284, "energy_above_hull_meV_per_atom": 65, "cohesive_energy_eV_per_atom": 3.54, "band_gap_eV": 0.0, "states_at_fermi_level_per_eV_per_atom": 0.47, "unenhanced_sommerfeld_coefficient_mJ_per_K2_per_mol_of_atoms": 1.12, "density_g_per_cm3": 4.95, "volume_Å3_per_atom": 41.32, "magnetic_order": "ferromagnetic", "kind_of_order_is_decided_in_this_method": false, "net_moment_μB_per_formula_unit": 0.89, "formation_energy_with_spin_orbit_eV_per_atom": -1.278, "band_gap_with_spin_orbit_eV": 0.0, "dimensions_of_bonding": 3, "is_polar": false, "nearest_neighbours_Å": {"Ba–Ag": 3.2, "Ba–As": 3.22, "Ba–I": 3.57}, "neighbours": {"Ba1": "1 Ag at 3.20 Å, 2 As at 3.27 Å and 3 I (1 at 3.65 and 2 at 3.73 Å)", "Ba2": "1 As at 3.22 Å, 2 Ag at 3.41 Å and 3 I (2 at 3.57 and 1 at 3.61 Å) [BaAsI₃, with angles of 83, 84, 94 and 177°]", "Ag": "6 Ba (2 at 3.20 and 4 at 3.41 Å) [octahedron, angles 85 to 95°]", "As": "6 Ba (2 at 3.22 and 4 at 3.27 Å)", "I1": "6 Ba (2 at 3.61 and 4 at 3.73 Å)", "I2": "6 Ba (4 at 3.57 and 2 at 3.65 Å)"}, "lowest_mixture_of_other_formulas": [{"formula": "Ba3AsI2", "space_group": "C2/m", "share_of_atoms": 0.75, "formation_energy_eV_per_atom": -1.718, "structure_is_from": "Alexandria"}, {"formula": "BaAg", "space_group": "Pnma", "share_of_atoms": 0.25, "formation_energy_eV_per_atom": -0.242, "structure_is_from": "the Materials Project"}], "energy_above_that_mixture_meV_per_atom": 65}, "notes_on_the_results": {"notes": ["Through its 2 As and 3 I, Ba1 shares edges with 8 Ba, and corners with 9 Ba (Ba–As/I–Ba 83 to 180°). Through its 1 As and 3 I, Ba2 shares edges with 5 Ba, and corners with 10 Ba (Ba–As/I–Ba 83 to 180°). That count leaves out Ag.", "The magnetic order is undecided, since no order with opposed spins was tried.", "Its states at the Fermi level have no value with spin–orbit coupling, since the ground state and the further runs with it and without it don't all have the same net moment, which may or may not be the coupling's doing."], "on_the_method": {"known_error": "On compounds with a large volume per atom in our tests, it missed measured formation enthalpies by 0.06 eV per atom and volumes by 1.7% on average. Its competing phases and elements may have used any of our builds. Put on one zero, their energies agreed within 0.13 meV per atom in nine of ten, but about one magnetic run in fifty ended in another state."}}, "run_times": {"relaxation_and_ground_state": ["The learned potential PET-MAD, first guess at the structure, which DFT may not use (8 atoms): 13 s on 4 vCPUs (AMD EPYC).", "r²SCAN+rVV10 single point, 2 runs (8 atoms): 10 s (96 k-points, light settings) and 21 s (32 k-points, spin-polarised) on 4 vCPUs (Intel Xeon).", "r²SCAN+rVV10 single point, 2 runs (8 atoms, 96 k-points, spin-polarised, light settings): 10 s each on 16 vCPUs (Intel Xeon).", "r²SCAN+rVV10 relaxation, 4 runs (8 atoms): from 30 s (280 k-points, 5 steps) to 1.9 min (120 k-points, spin-polarised, 13 steps) on 16 vCPUs (Intel Xeon), summing to 4.5 min.", "r²SCAN+rVV10 single point with band energies (8 atoms, 280 k-points, bands at 213 k-points, spin-polarised): 21 s on 16 vCPUs (AMD EPYC).", "r²SCAN+rVV10 single point with density of states (8 atoms, 54 k-points, 432-point k-mesh for the density of states, spin-polarised): 26 s on 16 vCPUs (Intel Xeon).", "r²SCAN+rVV10+SOC single point with density of states (8 atoms, 54 k-points, 432-point k-mesh for the density of states): 58 s on 16 vCPUs (Intel Xeon).", "Together these used 1.8 vCPU-hours."]}}